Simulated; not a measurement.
{"formula": "Gd3Sc5O12", "space_group": "Ia-3d", "property": "a calculation that gave no result", "of": {"calculation": "a search for hops in a learned potential", "settings": {"ion": "Gd", "by": "interstitial"}}, "method": {"name": "a search for hops in a learned potential, for the crystal as relaxed in r²SCAN", "program": "UPET 0.3.1, and the DFT code"}, "notes": ["The remaining notes are on the crystal's structure and ground state.", "The gap in r²SCAN is typically 20 to 30% too narrow, by our tests.", "r²SCAN can choose the wrong magnetic order, or give one to a crystal that really has none."], "caution": "The crystal's structure or ground state is in some doubt; see the notes after the results.", "structure": {"cell": {"a": 12.865}, "sites": [["Gd", "24c", 0.125, 0, 0.25], ["Sc", "16a", 0, 0, 0], ["Sc", "24d", 0.375, 0, 0.25], ["O", "96h", 0.0248, 0.059, 0.6516]], "relaxed_in": "r²SCAN", "starting_structure": "a calculated one from the Alexandria database"}, "ground_state": {"method": "r²SCAN", "program": "dft", "energy_above_hull_meV_per_atom": 91, "magnetic_order": "antiferromagnetic", "kind_of_order_is_decided_in_this_method": false}, "notes_on_the_results": {"notes": ["No barrier is given for interstitial Gd in all three directions, since the search in the learned potential failed to reach the saddle of a hop that may decide the barrier. So DFT had no sound path to calculate. The search ran in the learned potential PET-OMat, in a supercell of 80 atoms that repeats every 11.1 Å, with the crystal's lattice held. The interstitial and its saddles were then relaxed again in a cell of 320 atoms (18.2 Å), whose energies are given. The potential has no notion of charge. The interstitial can rest in several forms. The lowest turned up only along one of the paths, and is at (0.08, 0.40, 0.29), with 5 O at 2.14 to 2.39 Å, 1 more O at 2.60 Å and 4 Sc at 2.90 to 3.25 Å (3 atoms of O and Sc have moved up to 1.7 Å). Form A, which is 1.40 eV higher, is at (0.10, 0.10, 0.10), with 6 O at 2.27 to 2.30 Å, 2 Sc at 2.88 to 3.12 Å and 3 Gd at 2.95 Å. Form B, which is 1.41 eV higher, is at (0.08, 0.37, 0.29), with 6 O at 2.18 to 2.42 Å, 1 more O at 2.62 Å and 3 Sc at 2.76 to 2.98 Å. Form C, which is 1.34 eV higher, is a pair of Gd atoms 2.85 Å apart that share one Gd site. Energies are counted from the interstitial's lowest form. The interstitial's lowest hops are one from form C to form C, in which 2 atoms move together, by 0.93 and 0.93 Å, with its saddle at 1.34 eV; one from form B to form B, of 0.75 Å, at 1.41 eV; one from form A to form A, of 1.06 Å along ⟨111⟩, at 1.42 eV; one from form C to form B, in which 2 atoms move together, by 2.33 and 1.65 Å, at 1.64 eV in the smaller cell; one from form C to form B, in which 2 atoms move together, by 2.14 and 1.28 Å, at 1.64 eV in the smaller cell. A saddle that is given only for the smaller cell couldn't be followed into the larger. Of 9 candidate hops, 7 were followed to a saddle, and 1 of those proved to be several hops in a row. As the potential relaxes them, without DFT, the hops that it followed to a saddle cross the crystal in all three directions at 2.04 eV, which is at best an upper limit. That figure doesn't count as a value. Halfway along, and roughly relaxed by the potential in the smaller cell, one hop whose saddle wasn't reached lies at 1.50 eV. The search broke down there, so that is no result. Every barrier, place, length and energy here, but the perfect crystal's, comes from structures that the learned potential relaxed and DFT didn't. The potential's own figures are also in doubt, since the top of a hop that may decide the barrier changes from 1.67 to 2.06 eV between supercells of 80 and 320 atoms. Fixed settings of the search for hops, unless a run says otherwise: BFGS relaxes the defect's forms to 0.015 eV/Å or for 150 steps, whichever comes first. Each hop is first relaxed halfway along, in up to 5 of the roomiest ways past the atoms in between. Only hops that may bear on a barrier, and a few more, get a band, by one of those ways. Another way gets one only if its middle lies below that band's top, so a lower way can be missed. A band starts with 5 to 9 images between its ends, and has springs of 1 eV/Å² and the improved tangent. FIRE moves it to 0.3 eV/Å or for 25 steps, and then, with its top image climbing and looser limits for the others, to 0.04 eV/Å or for 80 steps. A band that passes a resting place is split there. A top image that hasn't settled is then moved on its own, by BFGS. A hop is given up if its ends relax to other places, if over 0.12 eV/Å is left on its top image, or if an atom jumps over 2.2 Å between images. In a larger cell BFGS relaxes each form and saddle to 0.01 eV/Å or for 110 steps, with a saddle kept from moving along its unstable mode, or along its band if none is found. It counts as lost there if its fastest atom's distance to one of its 4 nearest neighbours changes by over 0.3 Å. Any band still running 120 minutes into the search is stopped, and so is any relaxation at 180 minutes. Fixed settings of the denser bands in PET-OMat: up to 12 hops that still have no saddle, and may decide the easiest path or the barrier that was asked for, get such bands from two starts, and keep the lower. Those have 7 to 35 images between their ends, whatever number the run has set, and springs of 5 eV/Å². FIRE moves them whole for up to 250 steps, and only then do their top images climb, by BFGS. They are given up 220 minutes into the search, and in this potential the search's other two limits on time are 180 minutes longer than usual. Within one search, any second potential only recalculates the energies, with no atom moved, and its figures aren't given here.", "The remaining notes are on the crystal's structure and ground state.", "The magnetic order is undecided, since the lowest states are too close to rank with confidence.", "The gap depends on the order: in r²SCAN and on the same k-points, another state, with a net moment of 7.0 μB per formula unit, has a gap that is 0.07 eV narrower."]}, "run_times": {"this_calculation": ["The learned potential PET-OMat, relaxations and nudged elastic bands for an interstitial's hops, then single points of the smaller cell in MACE-MPA-0 (81 atoms, at least 7 paths, minima and saddles relaxed again with 321 atoms): 28 min on 16 vCPUs (Intel Xeon)."]}}